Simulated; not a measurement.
{"formula": "Sr2Zn2O2SeS", "space_group": "P3m1", "property": "Seebeck coefficient against doping and temperature", "of": {"carriers": "electrons"}, "method": {"name": "Boltzmann equation at a constant relaxation time, on r²SCAN's bands with spin–orbit coupling", "program": "The DFT code and BoltzTraP2 26.3.1", "known_error": "In our only tests with gaps over 1 eV in r²SCAN, on three oxides and TiCoSb, whose gaps reach 2.2 eV, it fell short of all 14 measured coefficients, typically by a third. Our checks add no k-points between the lines that a note describes, so a value can occasionally be off by several times what they show, above all where many bands cross near an edge, as in a supercell."}, "notes": ["Each mass is that of one parabolic band with as many electrons and the same conductivity or Seebeck coefficient.", "The values without an axis are for grains of all orientations side by side.", "While one sign of carrier conducts, the coefficient depends on how the relaxation time changes with energy, and not on its length. The second set of values has scattering in proportion to the density of states, which in doped crystals missed measurements by more, nearly always falling short, and sometimes had the wrong sign.", "The highest power factor is sought among the dopings of 10¹⁷ to 10²¹ per cm³ that give the coefficient the carriers' own sign, and leave the Fermi level within 0.5 eV of the gap.", "Doping only moves the Fermi level in the static crystal's bands, which is crude at 10²¹ per cm³. Phonon drag and polarons are left out, and whether the crystal can be so doped or so heated isn't calculated.", "The remaining notes are on the crystal's structure and ground state.", "The gap in r²SCAN is typically 20 to 30% too narrow, by our tests."], "caution": "Some of these results are doubtful; see the notes after them.", "structure": {"cell": {"a": 3.968, "c": 11.684}, "sites": [["Sr", "1a", 0, 0, 0], ["Sr", "1b", "1/3", "2/3", 0.4887], ["Zn", "1c", "2/3", "1/3", 0.2643], ["Zn", "1c", "2/3", "1/3", 0.7754], ["O", "1c", "2/3", "1/3", 0.4257], ["O", "1c", "2/3", "1/3", 0.9369], ["Se", "1a", 0, 0, 0.6931], ["S", "1b", "1/3", "2/3", 0.1945]], "relaxed_in": "r²SCAN", "starting_structure": "a calculated one from the Open Quantum Materials Database"}, "values": {"net_doping_per_cm3": [1e+18, 1e+19, 1e+20, 1e+21], "seebeck_coefficient_microvolt_per_K": {"300 K": [-333, -152, -47, null], "600 K": [-428, -236, -87, null], "900 K": [-484, -289, -119, null]}, "seebeck_coefficient_with_scattering_by_density_of_states_microvolt_per_K": {"300 K": [-283, -109, -21, null], "600 K": [-370, -180, -51, null], "900 K": [-424, -232, -79, null]}, "seebeck_coefficient_by_axis_microvolt_per_K": {"a": {"300 K": [-334, -154, -50, null], "600 K": [-432, -241, -91, null], "900 K": [-490, -295, -124, null]}, "c": {"300 K": [-325, -143, -15, null], "600 K": [-403, -209, -40, null], "900 K": [-444, -247, -64, null]}}, "conductivity_over_relaxation_time_1e18_per_ohm_m_s": {"300 K": [0.1, 1.0, 8.4, null], "600 K": [0.096, 0.94, 8.1, null], "900 K": [0.089, 0.88, 7.8, null]}, "conductivity_over_relaxation_time_by_axis_1e18_per_ohm_m_s": {"a": {"300 K": [0.13, 1.3, 11, null], "600 K": [0.12, 1.2, 11, null], "900 K": [0.12, 1.2, 11, null]}, "c": {"300 K": [0.051, 0.48, 2.6, null], "600 K": [0.042, 0.4, 2.3, null], "900 K": [0.034, 0.32, 2.0, null]}}, "fermi_level_above_the_conduction_band_bottom_eV": {"300 K": [-0.03, 0.05, 0.24, null], "600 K": [-0.12, 0.01, 0.22, null], "900 K": [-0.24, -0.05, 0.21, null]}, "conductivity_mass_in_electron_masses": {"300 K": [0.27, 0.28, 0.34, null], "600 K": [0.29, 0.3, 0.35, null], "900 K": [0.32, 0.32, 0.36, null]}, "seebeck_mass_in_electron_masses": {"300 K": [0.28, 0.29, 0.34, null], "600 K": [0.3, 0.3, 0.33, null], "900 K": [0.31, 0.31, 0.32, null]}, "highest_power_factor_over_relaxation_time_1e10_W_per_m_K2_s": {"300 K": 2.4, "600 K": 6.7, "900 K": 11}, "doping_at_that_power_factor_per_cm3": {"300 K": 1e+19, "600 K": 4e+19, "900 K": 7e+19}, "seebeck_coefficient_at_that_power_factor_microvolt_per_K": {"300 K": -132, "600 K": -133, "900 K": -147}, "gap_of_these_bands_eV": 2.42}, "ground_state": {"method": "r²SCAN", "program": "dft", "energy_above_hull_meV_per_atom": 3, "magnetic_order": "none"}, "notes_on_the_results": {"notes": ["The bands have a gap of 2.42 eV, against a gap of 2.54 eV without spin–orbit coupling.", "Within 0.3 eV of their bottom, the conduction bands have minima at Γ (one valley).", "The sums count the calculated bands' states within 1.2 eV of the band edges, with BoltzTraP2's limit on the Fermi function's argument (fd._FD_XMAX) set to 60. For the second set, our script finds the mean squared velocity at each energy in bins of 0.005 meV, on up to eight randomly shifted k-meshes.", "BoltzTraP2 interpolated the bands from 278 k-points that symmetry leaves distinct, and misses further points near the edges by about 1 meV. The crystal's lattice planes lie up to 11.7 Å apart, so each k-point near a band edge was put on a line of 16 across the zone, at right angles to those planes. As a check, the sums were repeated with lines of half as many, and with a Fourier series that is smoother from one line to the next, each time with other random shifts. That changes the given tables of Seebeck coefficients and conductivities by 1% or less, with a coefficient's size taken as at least 86 μV/K and at most 500.", "A null Seebeck coefficient at one doping is where the Fermi level would lie over 0.5 eV beyond the gap, which wasn't calculated."]}, "run_times": {"this_property": ["r²SCAN+SOC single point with band energies, 3 runs (8 atoms, 72 k-points): from 12 s (bands at 24 k-points) to 18 s (bands at 33 k-points) on 16 vCPUs (AMD EPYC), summing to 45 s.", "r²SCAN+SOC single point with band energies (8 atoms, 72 k-points, bands at 209 k-points): 7.6 min on 4 vCPUs (Intel Xeon).", "BoltzTraP2, band interpolation and Boltzmann transport, 3 runs (8 atoms, 16 bands): from 34 s to 40 s (both of those: 278 irreducible k-points) on 4 vCPUs (Intel Xeon), summing to 1.9 min.", "BoltzTraP2, band interpolation and search for valleys (8 atoms, 16 bands, 75 irreducible k-points): 3 s on 4 vCPUs (AMD EPYC).", "Together these used 50 vCPU-minutes."]}}